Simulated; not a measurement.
{"formula": "Sr2Al6O11", "space_group": "Pnnm", "property": "point defect", "of": {"defect": "Sr vacancy", "site": ["Sr", "4g", 0.0392, 0.1545, 0]}, "method": {"name": "HSE06 supercell at one k-point, with the atoms relaxed from where r²SCAN left them after a search in PBEsol, and corrected for its size, with r²SCAN's changes of energy in a larger supercell of 304 atoms", "program": "VASP 6.6.1, with our DFT code for the band gap and the permittivities, and pydefect 0.10.1 for the correction", "known_error": "This sort of defect wasn't checked systematically, but donors' levels deeper than 0.1 eV were 0.3 eV from measured ones on average, and anion vacancies' 0.5 eV; it binds localised holes less deeply than our study in r²SCAN, by up to 2 eV in the widest gaps; those tests had no larger supercell and no relaxation in the hybrid."}, "notes": ["Only the nearest neighbours are listed, so longer bonds may be left out. An element's sites are numbered in the order in which the structure lists them.", "The remaining notes are on the crystal's structure and ground state.", "The gap in r²SCAN is typically 20 to 30% too narrow, by our tests."], "caution": "Some of these results are doubtful; see the notes after them.", "values": {"host_band_gap_eV": 5.94, "stable_charges": [0, -1, -2], "further_charges_may_be_stable": true, "transition_levels": [{"charges": "0/-1", "above_valence_band_eV": null, "below_conduction_band_eV": null}, {"charges": "-1/-2", "above_valence_band_eV": 0.88, "below_conduction_band_eV": 5.07}], "capture_of_a_carrier": {"charge_before": -1, "captures": "electron", "zero_phonon_line_eV": 5.07, "relaxation_energy_eV": 1.62, "mean_phonon_energy_meV": 74, "huang_rhys_factor": 21.9, "classical_barrier_to_nonradiative_capture_eV": 1.84, "emission_peak_if_radiative_eV": 3.45, "emission_width_at_300_K_eV": 0.86}}, "structure": {"cell": {"a": 4.883, "b": 21.936, "c": 8.404}, "sites": [["Sr", "4g", 0.0392, 0.1545, 0], ["Sr", "4g", 0.3818, 0.6386, 0], ["Al", "2a", 0, 0, 0], ["Al", "2c", 0, 0.5, 0], ["Al", "4e", 0, 0, 0.3331], ["Al", "8h", 0.0085, 0.4256, 0.321], ["Al", "8h", 0.1191, 0.286, 0.2054], ["O", "4g", 0.062, 0.2966, 0], ["O", "4g", 0.3294, 0.4551, 0], ["O", "4g", 0.3267, 0.0558, 0], ["O", "8h", 0.0033, 0.6537, 0.3187], ["O", "8h", 0.0246, 0.7843, 0.2629], ["O", "8h", 0.1504, 0.9513, 0.163], ["O", "8h", 0.1773, 0.5482, 0.1583]], "relaxed_in": "r²SCAN", "starting_structure": "a measured one from the Crystallography Open Database"}, "ground_state": {"method": "r²SCAN", "program": "our DFT code", "energy_above_hull_meV_per_atom": 0, "magnetic_order": "none"}, "notes_on_the_results": {"notes": ["Charges from +2 to −2 were calculated, in a supercell of 152 atoms whose images lie 9.7 Å apart. There, at one mean-value k-point, away from Γ, VASP relaxed 71 defect structures with PBEsol, and then, with r²SCAN, the best at each charge that the defect held. A relaxation stops, often at its first step in the second functional, once it is predicted to gain under 4 meV more in the first or 8 meV in the second, and that gain is counted. One that runs out of steps may have up to 50 meV left. The size correction (after Kumagai and Oba) uses a static permittivity of 9.9 to 11.2 by axis. Each of two sites of Sr had its own search through the charges. The numbers here are for the site Sr1, on which the defect costs least in r²SCAN, to within 0.1 eV, in mid-gap.", "VASP then relaxed the perfect cell and four of the defect's structures in HSE06, on the same lattice. The perfect cell's atoms moved by up to 0.01 Å, which gained 0.02 eV, and the defect's structures were given the same moves beforehand. The valence-band top is the perfect cell's highest level, moved by r²SCAN's step from its k-point to the true top. The gap of 5.94 eV is HSE06's by our DFT code on r²SCAN's structure, plus the 0.01 eV by which relaxing widened it at the cell's k-point.", "With r²SCAN, VASP also relaxed the states that are stable or nearly so in a larger supercell, of 304 atoms whose images lie 12.9 Å apart, and corrected them likewise. That changed their energies by −0.04 eV at −1 and −0.04 eV at −2. HSE06 wasn't run in that cell, and its energies at those charges are given the same changes.", "As the Fermi level rises through the gap, the defect's charge goes from 0 to −1, then −2. (0/−1) isn't settled: at a charge of 0, a further hole may well be held like the one before it, but this method can't show by how much. (−1/−2) lies 0.88 eV above the valence-band top and 5.07 eV below the conduction-band bottom. It isn't known whether the defect can turn positive.", "Counting from the valence-band top, the study from r²SCAN's energies, in HSE06's gap of 5.93 eV on r²SCAN's structure, has (0/−1) not settled; (−1/−2) at 1.73 eV. That study's energy at a charge of −1 isn't plain r²SCAN's, whose self-interaction tends to spread a carrier. The trapped hole's energy is taken from its orbital, as calculated in the same structure without that carrier.", "At a charge of −2, its 10 nearest O (at first 2.57 to 3.13 Å away) move about 0.15 Å outwards. At a charge of −1, with one unpaired electron and 92% of the atoms' spin on two O, its 10 nearest O (at first 2.57 to 3.13 Å away) move about 0.15 Å outwards.", "At a charge of 0 it can rearrange, but the best such structure that was found misses being stable by 0.48 eV where it comes nearest: one O atom nearby moves 1.5 Å, and then has 1 O at 1.48 Å.", "At a charge of −1 the run of a structure that isn't among the stable ones in r²SCAN didn't finish soundly, and is left out.", "The defect's own relaxation in HSE06 gained 0.07 eV at 0, 0.02 eV at −1 and 0.02 eV at −2. With self-interaction taken out, the study in r²SCAN traps a hole 1.73 eV from the valence-band top, at a charge of −1. Methods can differ by half an eV or more on such a carrier, even on one structure.", "At a charge of −1 the defect can capture an electron from the conduction-band bottom, which frees 5.07 eV. The atoms then move, by 2.7 amu^½ Å in mass-weighted distance, and give 1.62 eV to phonons, so the emission peaks at 3.45 eV. Of that relaxation, 0.19 eV is the correction for the cell's size, mostly for the ions' polarisation beyond it. The motion and its forces are only those within the cell. By the forces that set off that motion, the phonons' mean energy is 74 meV, and so the Huang–Rhys factor is 22. That makes the band 0.81 eV wide at half its height in the cold, and 0.86 eV at 300 K. The two states' parabolas cross 1.8 eV up, which is the classical barrier to capture without light. Any error in HSE06's gap passes into these energies. Stiff modes rule the phonons' mean energy, so the Huang–Rhys factor is a lower bound. In our one test, HSE06 put the emission of C in GaN 0.6 eV too low.", "At a charge of +2 at least one starting structure didn't settle, or rearranged the whole cell, and is left out. At a charge of 0 or above, the vacancy's holes can bond the anions around it in many ways. So further starting structures brought those anions together, or moved one towards the empty site. The most promising new structures, if any, were also relaxed in r²SCAN, and count where it finds them clearly lower. A still lower one isn't ruled out.", "The levels on the other site are only for information, and are from r²SCAN's energies in the first supercell, counted from HSE06's valence-band top. On Sr2 it costs 0.40 eV more in mid-gap, and has (+2/−1) unsettled at 0.34 eV; (−1/−2) at 1.49 eV, though that isn't settled. On Sr2 the levels aren't settled, since at a charge of +1 and 0 a run didn't finish or didn't settle. Another site is within 0.1 eV of the cheapest somewhere in the gap, and its deepest level may differ from the reported site's by over 0.25 eV, so the real crystal may have both sites' levels. So a lower state on another site may have been missed.", "These further numbers aren't settled. By HSE06's own states, at 0, −1 and −2, (0/−1) lies 0.26 eV inside the valence band.", "HSE06 often makes so wide a gap too narrow, by a few tenths of an eV or, in the widest, by over 2 eV, so levels may lie further from one edge or both than is given, and one just inside the true gap may be missed."]}, "run_times": {"this_property": ["Our DFT code, r²SCAN single point (76 atoms, 12 k-points): 35 s on 4 vCPUs (Intel Xeon 6975P-C).", "Our DFT code, HSE06 single point with band energies (76 atoms, 8 k-points, bands at 4 k-points): 5.3 min on 32 vCPUs (AMD EPYC).", "Our DFT code, r²SCAN single point with band energies (76 atoms, 24 k-points, bands at 4 k-points): 20 s on 16 vCPUs (AMD EPYC).", "Our DFT code, r²SCAN DFPT Γ-point phonons, permittivity and Born charges with their ground state (76 atoms, 12 k-points, further k-points of its own for the field's response): 8.7 min on 16 vCPUs (AMD EPYC).", "pydefect, finite-size charge corrections, 55 runs: 2 to 7 s each on 4 vCPUs, summing to 3.3 min.", "Its runs, timed or not, include those on the perfect crystal, and the semilocal search for the defect's structures."]}}